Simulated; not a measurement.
{"title": "A matched pair for the selective deposition of Ru: Ru(tmm)(CO)₃, with EtOH as the inhibitor, on W(110) and on SiO₂", "precursor": "Ru(tmm)(CO)₃ [tricarbonyl(trimethylenemethane)ruthenium]", "inhibitor": "EtOH [ethanol]", "co-reactant": "H₂ [hydrogen]", "series": ["Selective deposition: Ru(tmm)(CO)₃ [tricarbonyl(trimethylenemethane)ruthenium], after EtOH [ethanol], on two surfaces. The first is each member in turn, and the second is amorphous SiO₂ with 4.1 OH per nm²", "Selective deposition: each precursor, after EtOH [ethanol], on two surfaces. The first is bare W(110), and the second is amorphous SiO₂ with 4.1 OH per nm²", "Selective deposition: Ru(tmm)(CO)₃ [tricarbonyl(trimethylenemethane)ruthenium], after each inhibitor, on two surfaces. The first is bare W(110), and the second is amorphous SiO₂ with 4.1 OH per nm²"], "method": "Plane-wave PAW DFT, on periodic slabs. Learned potentials quenched any glass and proposed the poses and paths, and r²SCAN+rVV10 refined the lowest, so it gives the structures, bond lengths and charges. The other functionals' energies are single points on those structures, with hybrids only where the slab has a gap. A lower pose or path may exist, and only a few sorts of first reaction were searched. On a layer those were up to three sorts at what is left of the surface, and one attack on the inhibitor.", "known_errors": "Such calculations failed our test of whether they predict a measured selectivity. A kinetic rule, which we fixed beforehand, turned their energies into a call of growth on one surface, on the other, or with no selectivity. It was right for 22 of 50 published cases (44%), where always saying “no selectivity” is right for 25. Of the 25 selective cases it got 6 and had 3 backwards, and it called 9 of the other 25 selective. Where all the functionals agreed it was right for 19 of 38. On 24 further cases it got 11, as does that same guess. This tests the slabs, the energies and that rule together, and says nothing of any one energy's accuracy. The simpler comparisons of rates that are given here weren't tested themselves, and neither they nor the methods' agreement should be read as a forecast of whether or where a film grows. Each surface is one small, ideal patch, which is taken to stay as it is. A rate is that of the most reactive site that was found, however scarce, so a face with few such sites can seem as reactive as one with many. Steps, grain boundaries, dirt, later reactions, the precursor's decomposition in the gas and the growth of nuclei are left out, so a ratio of first steps' rates isn't a film's selectivity. This method's transition states missed our check against measurements: r²SCAN+rVV10 put 18 of 19, mostly of small molecules on silicon and metals, lower against the gas than experiments do, and was off by 0.38 eV on average (76% of their mean size, or 3.7 decades in a rate at 250 °C), and rev-vdW-DF2 by 0.30 eV (59%). A second check judged r²SCAN+rVV10's mean errors by pass marks that we fixed beforehand. Its measurements are mostly of small molecules, and its desorptions mostly of weakly bound ones, near 200 K. The 55 free-energy barriers to desorption from metals were 22% off, mostly too high, which passes, but is no better than guessing one value for all (rev-vdW-DF2 was 30% off, mostly too low, and misses). Without Au and Ag r²SCAN+rVV10's error is 32%, which would miss. The 31 on bare oxides and graphite were 18% off, which passes (rev-vdW-DF2 was 29% off, and misses). The 20 prefactors of desorption were 1.5 decades off, mostly too high, which only just passes, but is no better than guessing one value for all. The 16 free-energy barriers to a first reaction on metals were 26% off, mostly too low, which misses (rev-vdW-DF2 was 26% off, mostly too low, and misses). The 14 free-energy barriers to a layer's decomposition on metals were 51% off, mostly too high, which misses, and is no better than guessing one value for all (rev-vdW-DF2 was 50% off, and misses). The worst was four times too high, in a perfect layer that left its fragments no free site, and 3 more layers gave no value. The 10 chances that a precursor reacts at a collision were 4.2 decades off, too high in 8, which misses, and is no better than guessing one value for all (rev-vdW-DF2 was 4.0 decades off, too high in 8, and misses). About half of those references are our estimates from the dose that saturates a face, whereas the calculation is for its best site. The 12 chances that H₂ or CH₄ reacts at a collision with a metal were 1.6 decades off, too high in 12, which passes (rev-vdW-DF2 was 1.0 decades off, too high in 10, and passes). The 43 full layers' densities were 27% off, which misses. On metals the outcome was right for 42 of 43 molecules that react on heating, and 18 of 27 that leave whole, which misses. Another 5 of its slowest cases hadn't ended. No rate was checked for a precursor of Mo, Ru or Hf, on a native oxide, or for any precursor on a layer. The SiO₂ slab isn't in its lowest form. The values here count from the slab as it was prepared, unless they say otherwise.", "definitions": "Energies are electronic ones, in eV, with no zero-point term. A binding energy, a top and a reaction energy count from the surface and the molecule apart, and are negative where they lie lower. A reaction's top is its highest saddle, or what stands in for one, and its products may lie higher still. Its barrier is that top above the whole molecule's bound state, as it's given. No barrier was searched between that state and the gas or a path's start, so the desorption barrier is taken as the binding's size. A reaction's values are those of the site where its path was followed, and its product may lie lower at another. A table of the fastest reaction's rates takes each method's own fastest at each temperature. But on a layer each reaction's way in from the gas was followed too, and gives the top where it's the harder step. A layer's loss counts from the intact layer, with any co-reactant apart. It's that of one of the better-held molecules, so a weaker one may go sooner, and the last ones later. A method that has no value for it is given r²SCAN+rVV10's in the fates. Those and the uptakes are a freshly dosed layer's, before any co-reactant. A star marks what is bound to the surface, and ·H a molecule or ligand that has taken up a hydrogen.", "rates": {"about": "Rates are by transition-state theory, from each named method's energies on r²SCAN+rVV10's structures, with a value for each temperature. The spread is the range of the methods' logarithms. rev-vdW-DF2 and optB88-vdW are close kin, so their agreement shows little. Gases are ideal, with their translation, rigid rotation, symmetry number and spin. Calculated vibrations are r²SCAN+rVV10's harmonic ones, of the whole molecule and of the surface's light atoms that it engages. A small imaginary one counts as real, and any under 50 cm⁻¹ is raised to that. Estimated vibrations come from a rule of ours, which turns a gas's rigid motions into soft vibrations and is fitted to calculated ones, so their prefactors are only typical ones. On 919 calculated states, most of them outside that fit, it misses the free energy's thermal part by 12% on average (about 13-fold in a rate at 280 °C), and by far more with bulky ligands, so it's shifted to match a like calculated state where there is one. For a bulky precursor that is bonded or reacting on an insulator's layer, that shift instead comes from fits of ours to how tightly its structure is held, made on about 4,000 calculated states. With each face left out in turn, they miss those states' thermal part by 5% on average (about threefold in a rate at 250 °C). They're less sure in the most crowded states, and at a top that is no saddle. On a conductor's layer the same fits are used, and are less sure, since they were made on insulators. They're corrected there by half of their mean miss on the clean face, for that precursor or else for others. Every site is taken to cover 0.2 nm², to match the calculated one, to ignore its neighbours and to trap each molecule that strikes it while it's empty. Desorption follows from that by detailed balance. “At once” marks a constant over kT/h, about 10¹³ s⁻¹, where this theory fails and no spread is given. A reaction's rate is how fast an unreacted site is converted for good, if that were its only reaction. A product can fall back until its by-product leaves, or until a further step uses it up, which is assumed to take a second. Only the time that a site spends unreacted is counted, so a rate can exceed that step's. A layer's group that leaves as a molecule counts as lost only once it's in the gas. An H atom that splits off an arriving molecule on a metal is assumed not to return. The rate includes the wait for a molecule, so it can't exceed the collisions, and methods that all reach that limit may still differ on the barrier. Tunnelling, other conformers and a weakly bound molecule's free gliding are left out, so the spread isn't the whole error. These are single steps on an ideal face, and not rates of growth.", "celsius": [150, 250, 350], "pressures_Pa": {"precursor": 10, "inhibitor": 100, "co-reactant": 100}}, "surfaces": {"W(110)": {"is": "bare W(110)", "work_function_eV": {"r²SCAN+rVV10": 4.99}}, "SiO₂": {"is": "amorphous SiO₂ with 4.1 OH per nm²", "note": "This is one patch of 1.5 nm² of one glass, whose sites differ from each other and from other patches'. It has strained small rings, and hollows about 5 Å deep.", "its_form_here": "These are the values of another form of the surface, 0.02 eV below the prepared one in r²SCAN+rVV10, to which it relaxed once a molecule was taken off.", "slab's_band_edges_from_the_vacuum_eV": {"r²SCAN+rVV10": {"highest_filled": -7.92, "lowest_empty": -1.73}, "HSE06-D3(BJ)": {"highest_filled": -8.86, "lowest_empty": -1.55}}}}, "precursor_on_the_clean_surfaces": {"W(110)": {"cell": "1.13 nm², 64 atoms before the gas, 3×3 k-points and 540 eV", "doubts": ["Some of these results are doubtful; see the notes after them."], "whole_molecule": {"held_by": "12 bonds between its C and the face's W, 3 bonds between its Ru and the face's W, 3 bonds between its O and the face's W and 1 bond between its H and the face's W", "shortest_distances_Å": {"its C to the face's W": 2.08, "its Ru to the face's W": 2.59, "its O to the face's W": 2.01}, "its_most_stretched_bond": "Ru–C, by 74%", "bader_charge_of_the_bound_molecule_e": -3.31, "binding_energy_eV": {"r²SCAN+rVV10": -6.13, "rev-vdW-DF2": -5.33, "optB88-vdW": -4.94, "spread": "1.19 eV (19%)"}, "vibrations": "calculated", "desorption": {"log10_prefactor_per_second_at_250_C": 20.8, "log10_rate_constant_per_second": {"r²SCAN+rVV10": [-54.1, -39.7, -30.1], "rev-vdW-DF2": [-44.6, -32.0, -23.6], "optB88-vdW": [-39.9, -28.3, -20.4], "spread": [14.2, 11.4, 9.7]}}}, "fastest_reaction_by_r²SCAN+rVV10_at_250_C": {"equation": "Ru(tmm)(CO)₃ → C₇H₅O₃Ru* + H*, by C–H scission", "sort": "scission of one of its C–H bonds", "lengths_at_its_top_Å": {"C–H, parting": 1.66}, "bader_charge_of_the_gas's_atoms_at_its_end_e": -3.99, "reaction_energy_eV": {"r²SCAN+rVV10": -6.82, "rev-vdW-DF2": -5.94, "optB88-vdW": -5.52, "spread": "1.30 eV (19%)"}, "vibrations": "calculated", "log10_prefactor_per_second_at_250_C": 13.5}, "other_reactions": [{"equation": "Ru(tmm)(CO)₃ → Ru(tmm)(CO)₂* + CO*", "doubts": ["Some of these results are doubtful; see the notes after them."], "r²SCAN+rVV10": {"reaction_energy_eV": -6.37}, "notes_on_the_results": {"doubts": ["At 250 °C its product mostly falls back.", "Its reaction energy is that of a lower form of the product, to which no way was calculated."]}}, {"equation": "Ru(tmm)(CO)₃ → Ru(CO)₃* + tmm*", "doubts": ["Some of these results are doubtful; see the notes after them."], "r²SCAN+rVV10": {"reaction_energy_eV": -6.42}, "notes_on_the_results": {"doubts": ["One of its bonds parts where no saddle was located, so its saddle is that of another stage.", "Its reaction energy is that of a lower form of the product, to which no way was calculated."]}}], "notes_on_the_results": {"doubts": ["The bound molecule has a bond far longer than in the gas (Ru–C, by 74%), so it's only loosely called whole. Its binding, and the barriers that count from it, are those of a molecule that has already opened or partly come apart."]}}, "SiO₂": {"whole_molecule": {"held_by": "1 hydrogen bond between its O and the face's H", "shortest_distances_Å": {"its O to the face's H": 2.04}, "bader_charge_of_the_bound_molecule_e": 0.04, "binding_energy_eV": {"r²SCAN+rVV10": -0.86, "rev-vdW-DF2": -0.73, "optB88-vdW": -1.06, "HSE06-D3(BJ)": -0.93, "ωB97M-V": -0.89, "spread": "0.33 eV (38%)"}, "vibrations": "calculated", "desorption": {"log10_prefactor_per_second_at_250_C": 17.6, "log10_rate_constant_per_second": {"r²SCAN+rVV10": [8.8, 10.5, 11.6], "rev-vdW-DF2": [10.3, 11.7, 12.7], "optB88-vdW": [6.3, 8.5, 9.9], "HSE06-D3(BJ)": [7.9, 9.8, 11.0], "ωB97M-V": [8.4, 10.2, 11.4], "spread": [4.0, 3.2, 2.8]}}}, "fastest_reaction_by_r²SCAN+rVV10_at_250_C": {"equation": "O–H* + Ru(tmm)(CO)₃ → O–Ru(CO)₃(tmm·H)*", "doubts": ["Some of these results are doubtful; see the notes after them."], "sort": "addition of the face's O–H to its tmm ligand and its Ru", "lengths_at_its_top_Å": {"O–H, parting": 1.51, "H–C, forming": 1.3, "Ru–O, forming": 3.41}, "bader_charge_of_the_gas's_atoms_at_its_end_e": 0.73, "reaction_energy_eV": {"r²SCAN+rVV10": -1.23, "rev-vdW-DF2": -1.05, "optB88-vdW": -1.39, "HSE06-D3(BJ)": -1.19, "ωB97M-V": -1.33, "spread": "0.34 eV (28%)"}, "vibrations": "calculated", "log10_prefactor_per_second_at_250_C": 12.0, "notes_on_the_results": {"doubts": ["By r²SCAN+rVV10 at 250 °C its product mostly falls back, so its rate rests on the assumed further step, and would be higher if that is quicker.", "Its reaction energy is that of a lower form of the product, to which no way was calculated."]}}, "other_reactions": [{"equation": "Ru(tmm)(CO)₃ → Ru(tmm)(CO)₂* + CO", "doubts": ["Some of these results are doubtful; see the notes after them."], "r²SCAN+rVV10": {"reaction_energy_with_the_by_product_in_the_gas_eV": 0.93}, "notes_on_the_results": {"doubts": ["Its saddle is very loose, or another motion's."]}}]}}, "inhibitor_on_the_clean_surfaces": {"W(110)": {"cell": "1.13 nm², 64 atoms before the gas, 3×3 k-points and 540 eV", "whole_molecule": {"held_by": "1 bond between its O and the face's W", "shortest_distances_Å": {"its O to the face's W": 2.19}, "bader_charge_of_the_bound_molecule_e": 0.0, "binding_energy_eV": {"r²SCAN+rVV10": -1.14, "rev-vdW-DF2": -0.96, "optB88-vdW": -1.0, "spread": "0.18 eV (16%)"}, "vibrations": "calculated", "desorption": {"log10_prefactor_per_second_at_250_C": 16.3, "log10_rate_constant_per_second": {"r²SCAN+rVV10": [4.0, 6.3, 7.9], "rev-vdW-DF2": [6.1, 8.0, 9.4], "optB88-vdW": [5.6, 7.7, 9.1], "spread": [2.1, 1.7, 1.5]}}}, "fastest_reaction_by_r²SCAN+rVV10_at_250_C": {"equation": "EtOH → OEt* + H*, by O–H scission", "sort": "scission of its O–H bond", "lengths_at_its_top_Å": {"O–H, parting": 1.18}, "bader_charge_of_the_gas's_atoms_at_its_end_e": -1.14, "vibrations": "calculated", "log10_prefactor_per_second_at_250_C": 12.6}, "other_reactions": [{"equation": "EtOH → C₂H₅O* + H*, by C–H scission", "doubts": ["Some of these results are doubtful; see the notes after them."], "notes_on_the_results": {"doubts": ["Its reaction energy is that of a lower form of the product, to which no way was calculated."]}}]}, "SiO₂": {"whole_molecule": {"held_by": "1 hydrogen bond between its O and the face's H and 1 hydrogen bond between its H and the face's O", "shortest_distances_Å": {"its O to the face's H": 1.59, "its H to the face's O": 1.91}, "bader_charge_of_the_bound_molecule_e": 0.04, "binding_energy_eV": {"r²SCAN+rVV10": -1.0, "rev-vdW-DF2": -0.98, "optB88-vdW": -1.11, "HSE06-D3(BJ)": -1.01, "ωB97M-V": -0.96, "spread": "0.15 eV (15%)"}, "vibrations": "calculated", "desorption": {"log10_prefactor_per_second_at_250_C": 17.0, "log10_rate_constant_per_second": {"r²SCAN+rVV10": [6.3, 8.3, 9.7], "rev-vdW-DF2": [6.5, 8.5, 9.9], "optB88-vdW": [5.0, 7.3, 8.8], "HSE06-D3(BJ)": [6.1, 8.2, 9.6], "ωB97M-V": [6.7, 8.7, 10.0], "spread": [1.7, 1.4, 1.2]}}}, "fastest_reaction_by_r²SCAN+rVV10_at_250_C": {"equation": "OH* + EtOH → OEt* + H₂O", "doubts": ["Some of these results are doubtful; see the notes after them."], "sort": "condensation of its O–H with the face's O–H group", "lengths_at_its_top_Å": {"O–H, parting": 1.16, "Si–O, forming": 1.79, "H–O, forming": 1.18}, "reaction_energy_with_the_by_product_in_the_gas_eV": {"r²SCAN+rVV10": -0.16, "rev-vdW-DF2": -0.16, "optB88-vdW": -0.21, "HSE06-D3(BJ)": -0.16, "ωB97M-V": -0.19, "spread": "0.05 eV (31%)"}, "desorption_barrier_of_the_by_product_eV": "The products lie under 0.1 eV higher apart than where the path ended, which may be a strained state.", "vibrations": "calculated", "log10_prefactor_per_second_at_250_C": 11.5, "notes_on_the_results": {"doubts": ["A stretch of its way has no located saddle, and a higher one may lie there.", "One of its bonds parts where no saddle was located, so its saddle is that of another stage."]}}, "other_reactions": [{"equation": "EtOH → OEt* + H*, by O–H scission, opening one of the face's Si–O bonds", "notes_on_the_results": {"doubts": ["At 250 °C its product mostly falls back.", "A path with a saddle 0.37 eV lower was passed over, for its poorer product or its other stages."]}}]}}, "inhibitor_layers": {"W(110)": {"form": "a layer of C₂H₅O from EtOH, held by O–W bonds (EtOH → C₂H₅O* + ½ H₂)", "molecules_in_the_cell": 10, "molecules_per_nm2": 6.7, "height_Å": 4.8, "bonds_to_the_face": {"O–W": {"for_each_molecule": 2.0, "mean_Å": 2.15}}, "share_of_the_face_hidden_from_above": 0.98, "widest_opening_from_above_Å": 0.6, "widest_opening_with_one_missing_Å": 1.3, "energy_of_adding_the_first_eV": {"r²SCAN+rVV10": -1.84, "rev-vdW-DF2": -1.68, "optB88-vdW": -1.75, "spread": "0.16 eV (9%)"}, "loss_by_heat": {"equation": "C₂H₅O* → C₂H₅* + O*", "doubts": ["Some of these results are doubtful; see the notes after them."], "reaction_energy_eV": {"r²SCAN+rVV10": -1.39, "rev-vdW-DF2": -1.13, "optB88-vdW": -1.13, "spread": "0.26 eV (19%)"}, "vibrations": "calculated and estimated", "log10_rate_of_crossing_its_top_per_molecule_per_second": {"r²SCAN+rVV10": [4.7, 6.3, 7.5], "rev-vdW-DF2": [4.4, 6.1, 7.3], "optB88-vdW": [4.2, 6.0, 7.2], "spread": [0.5, 0.3, 0.3]}, "notes_on_the_results": {"doubts": ["In C₂H₅O* → C₂H₅* + O* nothing was followed to the gas. Its products lie where the path ended, which may be far above their lowest places. So the molecule may decompose nearly as fast as it crosses that top.", "A path with a saddle 0.19 eV lower was passed over, for its poorer product or its other stages.", "The layer is crowded, in that its weakest molecule gains 1.1 eV less than a lone one in r²SCAN+rVV10. Any one molecule's loss can relieve that, so a fast loss may only thin the layer."]}}, "loss_by_H₂": {"equation": "C₂H₅O* + H₂ → EtOH + H*", "doubts": ["Some of these results are doubtful; see the notes after them."], "reaction_energy_with_the_by_product_in_the_gas_eV": {"r²SCAN+rVV10": 0.49, "rev-vdW-DF2": 0.5, "optB88-vdW": 0.67, "spread": "0.18 eV (37%)"}, "the_same_with_the_product_settled_to_a_lower_form_which_the_rates_do_not_use_eV": {"r²SCAN+rVV10": 0.35, "rev-vdW-DF2": 0.37, "optB88-vdW": 0.55, "spread": "0.20 eV (57%)"}, "vibrations": "calculated", "log10_rate_per_molecule_per_second": {"r²SCAN+rVV10": [-7.4, -3.5, -0.8], "rev-vdW-DF2": [-5.8, -2.1, 0.2], "optB88-vdW": [-6.4, -2.6, -0.3], "spread": [1.6, 1.4, 1.0]}, "notes_on_the_results": {"doubts": ["Its saddle is very loose, or another motion's.", "This is of H₂'s binding. No bound state of the whole molecule was found.", "The layer is crowded, in that its weakest molecule gains 1.1 eV less than a lone one in r²SCAN+rVV10. Any one molecule's loss can relieve that, so a fast loss may only thin the layer."]}}}, "SiO₂": {"form": "a layer of C₂H₅O from EtOH, held by O–Si bonds, in place of some of the face's OH (EtOH + OH* → C₂H₅O* + H₂O)", "molecules_in_the_cell": 5, "molecules_per_nm2": 3.4, "height_Å": 2.1, "bonds_to_the_face": {"O–Si": {"for_each_molecule": 1.0, "mean_Å": 1.61}}, "hydrogen_bonds": {"the face's O–H to its O": {"for_each_molecule": 0.2, "mean_Å": 2.04}}, "share_of_the_face_hidden_from_above": 0.62, "widest_opening_from_above_Å": 4.2, "widest_opening_with_one_missing_Å": 4.8, "face's_protons_left_in_the_cell": {"O–H": 1}, "energy_of_adding_the_first_eV": {"r²SCAN+rVV10": -0.2, "rev-vdW-DF2": -0.21, "optB88-vdW": -0.29, "HSE06-D3(BJ)": -0.23, "ωB97M-V": -0.24, "spread": "0.09 eV (45%)"}, "loss_by_heat": {"equation": "C₂H₅O* + H* → EtOH", "doubts": ["Some of these results are doubtful; see the notes after them."], "reaction_energy_with_the_by_product_in_the_gas_eV": {"r²SCAN+rVV10": 2.22, "rev-vdW-DF2": 2.04, "optB88-vdW": 2.22, "HSE06-D3(BJ)": 2.13, "ωB97M-V": 2.23, "spread": "0.19 eV (9%)"}, "vibrations": "calculated", "log10_rate_per_molecule_per_second": {"r²SCAN+rVV10": [-8.2, -3.4, -0.4], "rev-vdW-DF2": [-6.0, -1.8, 0.8], "optB88-vdW": [-8.2, -3.4, -0.2], "HSE06-D3(BJ)": [-7.1, -2.7, 0.0], "ωB97M-V": [-8.3, -3.6, -0.7], "spread": [2.3, 1.8, 1.5]}, "notes_on_the_results": {"doubts": ["Another proposed path, which might be lower, came to nothing in DFT.", "The step C₂H₅O* + H* → EtOH uses up a cell's 1 remaining acidic H, so by itself it can take at most 1 of its 5 molecules, and only thins the layer."]}}, "loss_by_H₂": {"equation": "C₂H₅O* + H₂ → EtOH + H*", "doubts": ["Some of these results are doubtful; see the notes after them."], "reaction_energy_with_the_by_product_in_the_gas_eV": {"r²SCAN+rVV10": 1.33, "rev-vdW-DF2": 1.22, "optB88-vdW": 1.37, "HSE06-D3(BJ)": 1.21, "ωB97M-V": 1.31, "spread": "0.16 eV (12%)"}, "vibrations": "calculated", "log10_rate_per_molecule_per_second": {"r²SCAN+rVV10": [-22.4, -17.4, -14.0], "rev-vdW-DF2": [-21.8, -16.9, -13.6], "optB88-vdW": [-22.5, -17.4, -14.0], "HSE06-D3(BJ)": [-22.2, -17.2, -13.8], "ωB97M-V": [-23.6, -18.4, -14.8], "spread": [1.8, 1.5, 1.2]}, "notes_on_the_results": {"doubts": ["One of its bonds parts where no saddle was located, so its saddle is that of another stage."]}}, "notes_on_the_results": {"doubts": ["By r²SCAN+rVV10 this form wouldn't be taken up in 100 s at 100 Pa and then stay for a second, between 100 and 300 °C, so the layer may not form."]}}}, "precursor_on_a_full_layer": {"W(110)": {"note": "These take the layer as given, though r²SCAN+rVV10 doesn't show it to stay at 150 or 250 or 350 °C.", "cell": "1.48 nm², with 164 atoms in the slab and its layer, 2×2 k-points and a cutoff of 540 eV", "not_searched": ["The clean face's reaction Ru(tmm)(CO)₃ → Ru(CO)₃* + tmm* wasn't searched here.", "The products of scission of its Ru–CO bond didn't keep their bonds as DFT relaxed them."], "whole_molecule": {"held_by": "no bond or hydrogen bond, going by distances", "shortest_distances_Å": {"its O to an inhibitor's H": 2.7}, "height_of_its_Ru_above_the_undisturbed_layer's_highest_heavy_atom_Å": 3.2, "bader_charge_of_the_bound_molecule_e": -0.02, "binding_energy_eV": {"r²SCAN+rVV10": -0.41, "rev-vdW-DF2": -0.34, "optB88-vdW": -0.53, "spread": "0.19 eV (46%)"}, "vibrations": "estimated", "desorption": {"log10_rate_constant_per_second": {"r²SCAN+rVV10": ["at once", "at once", "at once"], "rev-vdW-DF2": ["at once", "at once", "at once"], "optB88-vdW": [12.6, "at once", "at once"]}}}}, "SiO₂": "It wasn't calculated, since this layer isn't shown to stay at any of these temperatures, by any of the methods."}, "precursor_on_a_layer_with_one_molecule_missing": {"W(110)": {"note": "These take the layer as given, though r²SCAN+rVV10 doesn't show it to stay at 150 or 250 or 350 °C.", "cell": "1.48 nm², with 156 atoms in the slab and its layer, 2×2 k-points and a cutoff of 540 eV", "not_searched": ["The clean face's reaction Ru(tmm)(CO)₃ → Ru(CO)₃* + tmm* wasn't searched here.", "The products of scission of its Ru–CO bond didn't keep their bonds as DFT relaxed them."], "whole_molecule": {"held_by": "no bond or hydrogen bond, going by distances", "shortest_distances_Å": {"its O to an inhibitor's H": 2.59}, "height_of_its_Ru_above_the_undisturbed_layer's_highest_heavy_atom_Å": 2.9, "bader_charge_of_the_bound_molecule_e": -0.02, "binding_energy_eV": {"r²SCAN+rVV10": -0.42, "rev-vdW-DF2": -0.24, "optB88-vdW": -0.41, "spread": "0.18 eV (43%)"}, "vibrations": "estimated", "desorption": {"log10_rate_constant_per_second": {"r²SCAN+rVV10": ["at once", "at once", "at once"], "rev-vdW-DF2": ["at once", "at once", "at once"], "optB88-vdW": ["at once", "at once", "at once"]}}}, "fastest_reaction_by_r²SCAN+rVV10_at_250_C": {"equation": "Ru(tmm)(CO)₃ → C₇H₅O₃Ru* + H*, by C–H scission", "doubts": ["Some of these results are doubtful; see the notes after them."], "sort": "scission of one of its C–H bonds", "lengths_at_its_top_Å": {"C–H, parting": 1.48}, "reaction_energy_eV": {"r²SCAN+rVV10": -0.21, "rev-vdW-DF2": 0.31, "optB88-vdW": 0.28, "spread": "0.52 eV (248%)"}, "vibrations": "estimated", "log10_prefactor_per_second_at_250_C": 11.2, "notes_on_the_results": {"doubts": ["By r²SCAN+rVV10 at 250 °C its H could return within a second, so its rate holds only if that H is carried off.", "The search met a form of the layer that lies 0.21 eV below the one that it was given, and its energies count from that.", "The search moved inhibitors by up to 3.3 Å across the face, and the energies include that. No barrier to those moves was calculated, so the layer may block more than this shows.", "Other bonds changed too, or an inhibitor was pushed up, and the energies include that."]}}, "notes_on_the_results": {"doubts": ["The whole precursor binds more strongly once it has entered between the inhibitors, which is listed as a reaction.", "The search met a form of the layer that lies 0.21 eV below the one that it was given, and its energies count from that."]}}, "SiO₂": "It wasn't calculated, since this layer isn't shown to stay at any of these temperatures, by any of the methods."}, "comparison": {"about": "These are calculated steps on ideal slabs, and no forecast of whether or where a film grows, even where the methods agree. A rule that we built on such steps called 22 of 50 published cases of selective deposition rightly (44%), where always saying “no selectivity” gets 25. What follows comes from the same states as the rates above. The precursor's uptake is how often an empty site gains it for at least a second. Where the bound molecule stays that long, every collision is assumed to count, less any that a calculated saddle before that state turns back. Otherwise it's the collisions times the chance of its likeliest reaction that leaves its central atom there. It has a range where a product can fall back or carry that atom off, or where the whole molecule, if it ignored its neighbours, would fill most sites but leaves within a second, as the further step that uses that state up takes a second or no time. Where r²SCAN+rVV10 has a by-product leave within that second, its calculated exit is the further step, and gives no range. By our own criterion the inhibitor stays where a lone molecule takes the layer's form within 100 s at 100 Pa, and then can't return to the gas within a second. A form that loses an H to a metal, or an acidic one to a bare metallic nitride's N or a metal's adsorbed O (whose hop to the metal is assumed), stays instead unless it's over 0.2 eV uphill in free energy, with that H adsorbed or gone as H₂ at 0.1 Pa, and always where we lack the H's energy. The layer is then taken to be complete, unless heat removes one of its molecules, or takes one over the top of a scission on a metal (other than a β hydrogen's), within a second, which may only thin it, and the precursor then has no rate. Nor has it where a form that wouldn't last crosses such a top, or loses one of two fragments other than H, sooner than it returns to the gas. Otherwise, where no form stays the surface is taken to be clean, though a few molecules may still break there, and where only another form does, whose layer wasn't calculated, the precursor has no rate. A layer is full by our own cut-off on what a further molecule gains, and a missing molecule's site is as it was before the inhibitor came. Further bonds, cross-links and reactions of a molecule's leftover ligands are left out, and only a few sorts of loss were searched. A form that has given off a by-product is assumed not to return, though on a hydroxylated oxide it might, by taking a neighbouring OH's proton.", "the_inhibitor's_fate": {"W(110)": {"r²SCAN+rVV10": ["thins or decomposes", "thins or decomposes", "thins or decomposes"], "rev-vdW-DF2": ["thins or decomposes", "thins or decomposes", "thins or decomposes"], "optB88-vdW": ["thins or decomposes", "thins or decomposes", "thins or decomposes"]}, "SiO₂": {"r²SCAN+rVV10": ["reacts too slowly to stay", "reacts too slowly to stay", "reacts too slowly to stay"], "rev-vdW-DF2": ["reacts too slowly to stay", "reacts too slowly to stay", "reacts too slowly to stay"], "optB88-vdW": ["reacts too slowly to stay", "reacts too slowly to stay", "reacts too slowly to stay"], "HSE06-D3(BJ)": ["reacts too slowly to stay", "reacts too slowly to stay", "reacts too slowly to stay"], "ωB97M-V": ["reacts too slowly to stay", "reacts too slowly to stay", "reacts too slowly to stay"]}}, "log10_of_the_precursor's_uptake_on_W(110)_over_that_on_SiO₂": {"without the inhibitor": {"r²SCAN+rVV10": [7.6, 8.0, "7.0 to 9.6"], "rev-vdW-DF2": [8.5, "7.9 to 9.6", "7.5 to 11.0"], "optB88-vdW": [4.5, "4.7 to 6.4", "4.8 to 8.3"], "spread": [4.0, 3.3, 2.7]}}, "at_250_C": {"the inhibitor": "By r²SCAN+rVV10, on W(110) the inhibitor thins or decomposes, and on SiO₂ it reacts too slowly to stay. On W(110) heat breaks up a better-held molecule of the layer in very roughly 10^-6 s (C₂H₅O* → C₂H₅* + O*, -1.4 eV), though its fragments may rejoin. What that leaves can differ from the calculated gap. On SiO₂ the inhibitor would react in about 10^2.5 s, so a longer dose or a slightly lower barrier would leave some of it.", "without the inhibitor": "By r²SCAN+rVV10, on W(110) the precursor binds by 6.1 eV and stays, and is assumed to be taken up at every collision, which is an upper limit, as any barrier on its way in is left out. On W(110) its bound state already has a bond far longer than in the gas, and so is partly reacted. On SiO₂ the precursor is taken up by reacting (O–H* + Ru(tmm)(CO)₃ → O–Ru(CO)₃(tmm·H)*), at about 10^-4 s⁻¹. Its calculated uptake is at least tenfold faster on W(110) by all 3 methods."}}, "run_times": {"about": "Measured hours of all the calculations that this pair draws on, most of which other records share. A card is a GPU.", "programs": ["dft", "dft", "PET-MAD-S 1.6.0", "simple-dftd3 1.7"], "r²SCAN+rVV10": {"core_hours": 1737.82, "card_hours": 0.29}, "rev-vdW-DF2": {"core_hours": 209.01}, "optB88-vdW": {"core_hours": 217.5}, "HSE06-D3(BJ)": {"core_hours": 1.59, "card_hours": 0.15}, "ωB97M-V": {"core_hours": 5.57, "card_hours": 0.31}, "searches, and other runs": {"core_hours": 832.61, "card_hours": 0.29}}}